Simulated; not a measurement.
{"formula": "Mn2Ni3Rh3", "space_group": "Pmmm", "property": "electric field gradients and quadrupole couplings", "method": {"name": "r²SCAN", "program": "our DFT code", "known_error": "In our tests on 74 crystals, none a known magnet or with a U, 83 quadrupole couplings lay typically 10% from the measured ones, but small ones can be far off, and in four salts with nearly degenerate d orbitals Fe's Mössbauer splittings were mostly 1.6 to 3 times too large."}, "notes": ["The gradients are for atoms at rest. Vzz is the tensor's principal value of largest size. A coupling is the size of eQVzz/h, for the isotope's tabulated quadrupole moment Q (Stone, IAEA, INDC(NDS)-0833, 2021). A site's number counts its element's sites in the structure's order.", "The gradients are those of the magnetic state, whose order, uneven filling of the orbitals or slight distortion can give a site a gradient or an asymmetry that the structure's symmetry forbids. Where it makes a site's atoms differ, the largest is given. An NQR line leaves out the hyperfine field of that order, which would split it.", "The remaining notes are on the crystal's structure and ground state.", "r²SCAN can give a metal moments that are too large, or that the real one lacks, and can choose the wrong order."], "caution": "Some of these results are doubtful; see the notes after them.", "structure": {"cell": {"a": 3.723, "b": 3.729, "c": 7.242}, "sites": [["Mn", "2q", 0, 0, 0.2432], ["Ni", "1e", 0, 0.5, 0], ["Ni", "2t", 0.5, 0.5, 0.2466], ["Rh", "1b", 0.5, 0, 0], ["Rh", "1d", 0.5, 0, 0.5], ["Rh", "1g", 0, 0.5, 0.5]], "relaxed_in": "r²SCAN", "starting_structure": "a calculated one from the Alexandria database"}, "values": {"sites": {"Mn": {"Vzz_1e21_V_per_m2": -0.84, "asymmetry": 0.52, "Vzz_axis": "along c", "isotope": "55Mn", "quadrupole_coupling_size_MHz": 6.67, "highest_NQR_line_MHz": 1.91}, "Ni1": {"Vzz_1e21_V_per_m2": -1.72, "asymmetry": 0.81, "isotope": "61Ni", "quadrupole_coupling_size_MHz": 6.73, "highest_NQR_line_MHz": 3.72}, "Ni2": {"Vzz_1e21_V_per_m2": -0.72, "asymmetry": 0.62, "isotope": "61Ni", "quadrupole_coupling_size_MHz": 2.82, "highest_NQR_line_MHz": 1.5}, "Rh1": {"Vzz_1e21_V_per_m2": -3.05, "asymmetry": 0.28}, "Rh2": {"Vzz_1e21_V_per_m2": null}, "Rh3": {"Vzz_1e21_V_per_m2": 0.94, "asymmetry": 0.66}}}, "ground_state": {"method": "r²SCAN", "program": "our DFT code", "energy_above_hull_meV_per_atom": 37, "magnetic_order": "antiferromagnetic"}, "notes_on_the_results": {"notes": ["In 10²¹ V/m², Vzz comes out as +0.12 (asymmetry 0.50) at Rh2. That isn't given as a value, since it changes much with the k-points.", "By Löwdin's projections, Mn's d orbitals hold 5.59 electrons, and dxy + dx²−y² − (dxz + dyz)/2 − dz² is −0.01, with z along the axis of Vzz. These counts move charge from anions to cations, so they compare only between sites with like neighbours, and to about 0.03 electron. A positive imbalance makes Vzz more positive, but uneven p orbitals, which aren't counted, often outweigh it.", "The gradient at Ni1 and Ni2 is less sure than the known error says. In our repeats of gradients over 0.3 × 10²¹ V/m² that passed our other checks, our DFT code's and VASP's sizes differed by over a quarter at 17 of 48 sites of Ni and 12 of 44 of Ir, against 4% of all others.", "At Ni1, Ni2, Rh1 and Rh3, a coarser mesh of k-points may change the gradient by up to a quarter, or by 0.04 × 10²¹ V/m² where it is small.", "Where the asymmetry is near 1, Vzz's sign and axis say little."]}, "run_times": {"this_property": ["Our DFT code, r²SCAN single point with electric field gradients, 2 runs (16 atoms, spin-polarised): 62 s (462 k-points) and 80 s (864 k-points) on 16 vCPUs (Intel Xeon).", "Our DFT code, r²SCAN single point (16 atoms, 462 k-points, spin-polarised): 70 s on 16 vCPUs (Intel Xeon).", "Together these used 57 vCPU-minutes."]}}